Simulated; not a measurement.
{"formula": "Si3N4", "space_group": "P6_3/m", "property": "point defect", "of": {"defect": "Er on Si's site"}, "method": {"name": "r²SCAN supercell at one k-point, searched from several starting structures in PBEsol, corrected for its size, and set against HSE06's band edges, with the energies of the states that are stable or nearly so from a larger supercell of 168 atoms, with the 4f electrons of Er held in the core, as many as Er³⁺ has", "program": "VASP 6.6.1, with our DFT code for the band edges and the permittivity, and pydefect 0.10.1 for the correction", "known_error": "This sort of defect wasn't checked systematically, but donors' levels deeper than 0.1 eV were 0.4 eV from measured ones on average, and anion vacancies' 0.6 eV; any level at which the 4f shell of Er gains or loses an electron is missing, and so is any charge that needs one; formation energies were 0.5 eV off for Schottky and Frenkel pairs, nearly all in halides, and a like calculation of neutral oxygen vacancies was 0.8 eV off; those tests had no larger supercell."}, "notes": ["The 4f electrons of Er are held in the core, so any band edge, level or trapping that they would bring is left out.", "The remaining notes are on the crystal's structure and ground state.", "The gap in r²SCAN is typically 20 to 30% too narrow, by our tests."], "caution": "Some of these results are doubtful; see the notes after them.", "structure": {"cell": {"a": 7.606, "c": 2.906}, "sites": [["Si", "6h", 0.1755, 0.4061, 0.25], ["N", "2c", "1/3", "2/3", 0.25], ["N", "6h", 0.3303, 0.2991, 0.25]], "relaxed_in": "r²SCAN", "starting_structure": "a measured one from the Crystallography Open Database"}, "values": {"host_band_gap_eV": 5.77, "stable_charges": null, "transition_levels": [{"charges": "0/-1", "above_valence_band_eV": 0.68, "below_conduction_band_eV": 5.09}], "formation_energy_with_fermi_level_at_valence_band_top_eV": {"0": 5.05, "-1": 5.73}, "formation_energy_with_fermi_level_in_mid_gap_eV": 2.84, "growth_for_these_energies": {"favours_the_defect": "most", "chemical_potentials_from_elements_at_0_K_eV": {"Er": -3.29, "Si": -1.62}, "in_equilibrium_with": ["N₂ gas at 1000 K and 1 bar", "solid Er₃Si₆N₁₁ (structure by analogy)"]}, "unpaired_electrons_outside_4f_shells": {"0": 1, "-1": 0}, "capture_of_a_carrier": {"charge_before": 0, "captures": "electron", "zero_phonon_line_eV": 5.09, "relaxation_energy_eV": 2.15, "mean_phonon_energy_meV": null, "huang_rhys_factor": null, "classical_barrier_to_nonradiative_capture_eV": null, "emission_peak_if_radiative_eV": 2.94, "emission_width_at_300_K_eV": 0.94}}, "ground_state": {"method": "r²SCAN", "program": "our DFT code", "energy_above_hull_meV_per_atom": 0, "magnetic_order": "none"}, "notes_on_the_results": {"notes": ["Charges from +3 to −1 were calculated, in a supercell of 84 atoms whose images lie 9.6 Å apart. There, at one mean-value k-point, away from Γ, VASP relaxed 32 defect structures with PBEsol, and then, with r²SCAN, the best at each charge that the defect held. A relaxation stops, often at its first step in the second functional, once it is predicted to gain under 4 meV more in the first or 8 meV in the second, and that gain is counted. One that runs out of steps may have up to 50 meV left. The size correction (after Kumagai and Oba) uses a static permittivity of 7.7.", "Aligned by the mean electrostatic potential, HSE06's valence-band top lies 0.68 eV below r²SCAN's, and its conduction-band bottom 0.11 eV above r²SCAN's, whose gap is 4.98 eV with the supercell's settings. Unless it is said below, a deep level stays put while those edges move, so its depth changes by that edge's shift.", "With r²SCAN, VASP also relaxed the states that are stable or nearly so in a larger supercell, of 168 atoms whose images lie 13.2 Å apart, and corrected them likewise. That changed their energies by +0.10 eV at +1, +0.05 eV at 0 and −0.07 eV at −1. The results include those changes, while the structures, the relaxation that follows a capture and the energy of any state that wasn't run there are the first cell's. Counting from the valence-band top, the first cell alone gave (+2/+1) at 0.07 eV; (+1/0) at 0.61 eV; (0/−1) at 0.80 eV. Not all of that is settled. A still larger cell might move (0/−1) by up to as much again, either way.", "Not every state passed its checks in the larger supercell: at a charge of +2, a carrier that was held in the first cell didn't stay localised there. So that cell gives no settled energy at a charge of +2. Any figure for that charge is only rough, and takes its change from the nearest states that passed, as +0.10 eV at +2. That leaves the list of stable charges and the level (+2/+1) unsettled.", "It isn't clear whether one of its orbitals shifts with a band edge from r²SCAN to HSE06, which leaves its level (+2/+1) unsettled.", "At a charge of −1, it has 4 N at 2.09 Å, where Si had 4 N at 1.73 Å. At a charge of 0, with one unpaired electron and 72% of the atoms' spin on one N, it has 4 N at 2.17 to 2.41 Å, where Si had 4 N at 1.73 Å (of which 1 N is now 3.90 Å away), and lies 2.1 Å off the site. At a charge of +1, with two unpaired electrons and 63% of the atoms' spin on one N, it has 4 N at 2.17 to 2.41 Å, where Si had 4 N at 1.73 Å (of which 1 N is now 4.03 Å away), and lies 2.1 Å off the site. At a charge of +2, with three unpaired electrons and 41% of the atoms' spin on one N, it has 4 N at 2.20 to 2.41 Å, where Si had 4 N at 1.73 Å (of which 1 N is now 4.14 Å away), and lies 2.2 Å off the site.", "At a charge of 0 the defect can capture an electron from the conduction-band bottom, which frees 5.09 eV. The atoms then rearrange, by 26.2 amu^½ Å in mass-weighted distance, and give 2.15 eV to phonons, so the emission peaks at 2.94 eV. Of that relaxation, 0.34 eV is the correction for the cell's size, mostly for the ions' polarisation beyond it. The motion and its forces are only those within the cell. An atom moves by 1.5 Å or more, so that distance is too long if a like site lies nearer. By the forces that set off that motion, the phonons' mean energy is 61 meV, and so the Huang–Rhys factor is 36. That makes the band 0.85 eV wide at half its height in the cold, and 0.94 eV at 300 K. The two states' parabolas cross 1.0 eV up, which is the classical barrier to capture without light. Any error in HSE06's gap passes into these energies. One pair of parabolas doesn't describe so long a move, so the phonons' energy, the Huang–Rhys factor and the barrier can't be trusted. This isn't the light of a transition within Er's own d or f shells, which wasn't calculated. The electron is taken from its band's edge, though by this method it first traps itself in this crystal, by perhaps 0.28 eV, which would lower the zero-phonon line by as much. In our tests in GaN, this method's emission peaks were 0.15 to 0.9 eV too low.", "This method gives each carrier all of its band edge's move from r²SCAN to HSE06, or none of it, though a carrier may really take a part. Carriers that several atoms near the defect share, or that spread widely only in the larger supercell, are given none, which may leave the calculated state too low at a charge of +3, +2 and +1. So the energy at a charge of +2 turns on that, and isn't settled. That leaves the same results unsettled.", "At a charge of +2 the last hole lies on the host, is repelled by the defect, and is bound by less than the valence-band top moves from r²SCAN to HSE06, so that charge isn't counted. At a charge of +1, but for the move of the valence-band top to HSE06's, holes are bound hardly more deeply than in the perfect crystal, if at all, and may lie on the host. So that charge isn't counted. Whether a charge more positive than 0 is stable isn't known, since that turns on an energy that this method can't give.", "These numbers aren't settled, and are only for information. The charges that came out stable are +2, +1, 0 and −1. With the Fermi level at the valence-band top, the formation energy came out at 5.89 eV at a charge of +3, 4.42 eV at +2 and 4.49 eV at +1. Counted from the valence-band top, the runs put the level (+2/+1) at 0.07 eV and the level (+1/0) at 0.56 eV.", "N₂ is taken as no richer than at 1000 K and 1 bar, and all else is at 0 K. With the Fermi level less than 0.04 eV below the conduction-band bottom its energy is below zero, so it would form until it had pushed the Fermi level back. The supercell's shape and volume were held, and the strain around this Er reaches its images, so the formation energies may be too high or too low.", "Each charge's spin was chosen at a k-point that splits degenerate levels, and in PBEsol unless another came close there, so a higher one may be the true one. At a charge of 0, +1 and +2 it has moved so far that it is really an interstitial beside a vacancy. Only the nearest neighbours are listed, so longer bonds may be left out. HSE06 often makes so wide a gap too narrow, by a few tenths of an eV or, in the widest, by over 2 eV, so levels may lie further from one edge or both than is given, and one just inside the true gap may be missed. The edges' error also passes into the formation energies of charged states, and of those with a shallow or localised carrier."]}, "run_times": {"this_property": ["Our DFT code, r²SCAN single point (14 atoms, 72 k-points): 5 s on 4 vCPUs (AMD EPYC).", "Our DFT code, HSE06 single point with band energies (14 atoms, 63 k-points, bands at 6 k-points): 34 s on 16 vCPUs (AMD EPYC).", "Our DFT code, r²SCAN single point with band energies (14 atoms, 160 k-points, bands at 4 k-points): 6 s on 4 vCPUs (AMD EPYC).", "Our DFT code, r²SCAN DFPT Γ-point phonons, permittivity and Born charges with their ground state (14 atoms, 72 k-points, further k-points of its own for the field's response): 18 s on 16 vCPUs (AMD EPYC).", "pydefect, finite-size charge corrections, 37 runs: 2 to 4 s each on 4 vCPUs, summing to 80 s.", "Its runs, timed or not, include those on the perfect crystal, and any on an element, but not those behind its hull of competing phases."]}}